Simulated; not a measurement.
{"formula": "LaCoSiN", "space_group": "P4/nmm", "property": "plasma frequency and Fermi velocity", "method": {"name": "r²SCAN", "program": "The DFT code and BoltzTraP2 26.3.1", "known_error": "In our tests on 28 metals, its plasma frequencies missed the measured ones by 13% in the median and were mostly too high, most of all in the magnets Fe and FeSn, at 1.7 and 2.6 times the measured."}, "notes": ["BoltzTraP2 interpolated the bands from 168 irreducible k-points. The sums over the Fermi surface are at 300 K, without spin–orbit coupling. The plasma frequency is Drude's, unscreened. All electrons are taken to have one mean free path λ, which isn't calculated. Correlations that make electrons heavier are left out."], "structure": {"origin_choice": 2, "cell": {"a": 3.829, "c": 8.21}, "sites": [["La", "2c", 0.25, 0.25, 0.3356], ["Co", "2a", 0.75, 0.25, 0], ["Si", "2c", 0.25, 0.25, 0.8566], ["N", "2c", 0.25, 0.25, 0.6399]], "relaxed_in": "r²SCAN", "starting_structure": "a calculated one from the Alexandria database"}, "values": {"plasma_frequency_eV": 3.41, "rms_fermi_velocity_1e5_m_per_s": 4.35, "resistivity_times_mean_free_path_1e-16_ohm_m2": 19.2, "lowest_plasma_frequency_eV": 3.31, "highest_plasma_frequency_eV": 3.59, "resistivity_times_mean_free_path_along_best_axis_1e-16_ohm_m2": 18.0, "resistivity_times_mean_free_path_along_worst_axis_1e-16_ohm_m2": 19.9}, "ground_state": {"method": "r²SCAN", "program": "dft", "energy_above_hull_meV_per_atom": 0, "magnetic_order": "none"}, "notes_on_the_results": {"notes": ["The plasma frequency is 3.31 eV in the ab plane and 3.59 along c, with a root mean square of 3.41. On their own k-mesh, these sums have 0.35 states per eV and atom at the Fermi level.", "The resistivity times λ is 19.9 × 10⁻¹⁶ Ω m² in the ab plane and 18.0 along c, with a harmonic mean of 19.2."]}, "run_times": {"this_property": ["r²SCAN single point with band energies, 2 runs (8 atoms, 384 k-points): 17 s (bands at 72 k-points) and 18 s (bands at 168 k-points) on 4 vCPUs (AMD EPYC).", "r²SCAN single point with band energies (8 atoms, 384 k-points, bands at 320 k-points): 10 s on 16 vCPUs (AMD EPYC).", "BoltzTraP2, band interpolation and Boltzmann transport, 2 runs (8 atoms, 5 bands): 3 s (72 irreducible k-points) and 3 s (168 irreducible k-points) on 4 vCPUs (AMD EPYC).", "Together these used 5.4 vCPU-minutes."]}}